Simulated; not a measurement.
{"fragment": "cyclo[CCHCHCHCH]", "formula": "C5H4", "covered_by": "Pt*, 20 in the cell, or 12.7 a nm²", "face": "PtSi(011)", "about": "Part of a network of reactions for the thermal atomic layer deposition of PtSi on itself. The slab was cut from the crystal at rev-vdW-DF2's lattice (a = 5.657, b = 3.626, c = 5.967 Å), and is 8.2 Å thick, with its lowest 50% of atoms held and Si outermost. In rev-vdW-DF2 it had the lowest surface energy of 37 endings of 9 low-index faces that aren't polar, each in its smallest cell, at chemical potentials midway between those of the film's equilibria with its two neighbouring solids. In rev-vdW-DF2's tests of this slab with Cl, CO and an adatom, a finer k-mesh than the energies' moved an energy of adsorption by up to 0.02 eV (1.4%), and more held layers by 0.11 eV (9.7%), where the percentages are of those energies' mean size.", "method": "Plane-wave PAW DFT in our DFT code. rev-vdW-DF2 made the structures and vibrations, from starts that learned potentials proposed, and r²SCAN+rVV10, optB88-vdW and RPBE are single points on those structures. optB88-vdW is close kin to rev-vdW-DF2, so their agreement shows little. RPBE has no dispersion, so it binds large fragments too weakly, to the slab and to each other. A star marks what is adsorbed. Energies are electronic, with no zero-point energy unless they say so. PET-MAD ran with D3 dispersion. The slab is Pt48Si48, with its lowest 48 atoms held, in a cell of 1.58 nm² by 25 Å, with a dipole correction. Its k-mesh is 2×2 shifted for structures and 2×2 shifted for energies, which are extrapolated from a Gaussian smearing of 0.2 eV. Each energy had a search for lower electronic states. rev-vdW-DF2's also tested for a magnet, and the other methods have spin only where it found one. In a bond or a structure the slab's atoms are marked (s) and the layer's (l), and z is from the slab's highest atom under the layer alone. Atoms count as bonded within 1.22 times the sum of their covalent radii plus 0.1 Å, and hollows of different stacking aren't told apart. Wavenumbers are with the slab held still, so by the reduced mass the stretch of a bond to one of its atoms is too low, by up to about half where that atom is much the lighter. The layer is held still too, so the stretch of a heavy atom's bond to one of its light atoms can be several times too low. The layer serves as the surface. Its atoms stay near their places in the lowest arrangement found in which all touch the slab, and none of the slab's moves by over about 1.8 Å. Each energy is taken against that layer alone. Whatever the equation names is added to the whole layer. Whether such a layer would form, or last at a process's temperature, isn't tested here.", "the_layer_alone_in_rev-vdW-DF2": {"copies_by_their_bonds": {"Pt to 1 Pt and 2 Si": 8, "Pt to 2 Pt and 2 Si": 4, "Pt to 1 Pt and 1 Si": 4, "Pt to 3 Pt and 2 Si": 4}, "contacts_of_bonding_length_between_copies": {"Pt–Pt": 40}, "it_rebuilds_the_face": "It moves atoms of the slab by up to about 1.8 Å."}, "known_errors": ["Against 9 binding energies of H, O and small molecules on Ru, Rh and Ir, derived from measurements, the mean absolute error was 0.33 eV (29% of the mean size) in rev-vdW-DF2, 0.49 (43%) in r²SCAN+rVV10, 0.33 (29%) in optB88-vdW and 0.29 (25%) in RPBE. In rev-vdW-DF2, all of them were too strong. RPBE's error is mostly that of NH₃ and two alkanes, which it binds too weakly or not at all. In rev-vdW-DF2, 7 differences between them of over 0.2 eV (0.61 on average) were 25% off, and 100% had the right sign. So rev-vdW-DF2 missed our pass mark (0.2 eV and 25%, with differences under 50% off and 85% right in sign). Trends between faces are barely tested. No measured case had a halogen, a precursor or a large ligand, or was on Mo or a compound.", "That check is of clean faces. Among spectators only two values were checked, water's binding among O on Ru and CO's barrier to burning among O on Rh (with 0.44 of a layer, against the measured 0.5), and the mean absolute error was 0.18 eV (20% of the mean size) in rev-vdW-DF2, 0.33 (37%) in r²SCAN+rVV10, 0.18 (21%) in optB88-vdW and 0.27 (30%) in RPBE. These are too few for a pass.", "A lower arrangement may exist. A fragment that is no step's reactant has seldom had such a start.", "Of 161 random states and tops on covered faces, a search twice as long from another seed found one lower by over 0.1 eV for 29 (18%), by 1.12 eV at most, and only a higher one for 25. It found one for 1 of the 2 that had none.", "In 14 random cases with no spin in the narrower cells, VASP's r²SCAN+rVV10 gave the saddles' heights over their two ends within 0.008 eV of this program's on average (1.0% of their mean size), and 0.04 eV at worst."], "search": "The learned potential PET-MAD relaxed 112 starts, and then 96 changes to the lowest. Another learned potential relaxed the lowest again, with more starts. DFT relaxed 5 of the proposed structures.", "reaction": "5 CH4(g) → cyclo[CCHCHCHCH]* + 8 H2(g)", "its_energy_eV": {"covered": {"rev-vdW-DF2": 5.43, "r²SCAN+rVV10": 5.98, "optB88-vdW": 5.58, "RPBE": 7.19, "range": "1.76 eV, 29% of their mean size (0.55 eV without RPBE)", "signs": "agree"}, "clean": {"rev-vdW-DF2": 5.34, "r²SCAN+rVV10": 5.89, "optB88-vdW": 5.28, "RPBE": 6.54}}, "rise_from_the_clean_face_eV": {"rev-vdW-DF2": 0.09, "r²SCAN+rVV10": 0.09, "optB88-vdW": 0.29, "RPBE": 0.65, "range": "0.56 eV, 200% of their mean size (0.20 eV without RPBE)", "signs": "agree"}, "in_rev-vdW-DF2": {"bonded": "C to 2 Pt; C to 1 Pt (×4)", "bonded_on_the_clean_face": "C to 1 Si (×2)", "bonds_to_the_slab_Å": {"C1–Pt(l)": [2.07, 2.35], "C2–Pt(l)": [2.29], "C4–Pt(l)": [2.21], "C6–Pt(l)": [2.46], "C8–Pt(l)": [2.2]}, "own_bonds_Å": {"C1–C2": 1.44, "C2–H3": 1.09, "C2–C4": 1.48, "C4–H5": 1.09, "C4–C6": 1.42, "C6–H7": 1.09, "C1–C8": 1.49, "C6–C8": 1.47, "C8–H9": 1.1}, "bader_charge_e": -0.19, "bader_charges_e": {"C1": -0.16, "C2": -0.07, "H3": 0.07, "C4": -0.1, "H5": 0.08, "C6": -0.06, "H7": 0.07, "C8": -0.08, "H9": 0.07}, "work_function_eV": {"the_layer_alone": 5.42, "with_it": 4.96}, "wavenumbers_cm-1": "125 191 235 264 290 355 571 605 724 742 777 799 844 858 955 974 997 1039 1134 1221 1273 1290 1372 3016 3066 3089 3124", "structure_Å": "C1 0.00 0.00 2.06; C2 0.12 -1.39 2.43; H3 -0.73 -2.06 2.56; C4 1.42 -1.62 3.09; H5 1.59 -2.40 3.83; C6 2.15 -0.40 3.00; H7 3.05 -0.17 3.56; C8 1.31 0.63 2.35; H9 1.34 1.63 2.80; Pt(l) 0.58 -1.29 0.18; Pt(l) -1.60 0.92 1.11; Pt(l) 2.79 -2.19 1.44; Pt(l) 1.90 1.23 0.33"}, "doubts": ["Some of these results are doubtful; see the notes after them."], "notes_on_the_results": {"doubts": ["cyclo[CCHCHCHCH]* moves distant atoms of the slab or the layer by up to 0.53 Å, so its energy may include a change of the face itself.", "In rev-vdW-DF2 1 of 5 starts of cyclo[CCHCHCHCH]* didn't stay as they were. The lowest of those left the surface or changed its bonds, 0.47 eV above the given state.", "The layer itself may not last. In rev-vdW-DF2 a structure of it in which one of the slab's atoms left its site lay 0.66 eV lower, and was set aside."]}, "run_times": ["a search for a fragment's layers with the learned potential PET-MAD (128 atoms): 9,086 s on 16 vCPUs (AMD EPYC).", "anneals by molecular dynamics, and relaxations with a learned potential, and not DFT (116 atoms): 107 s on one shared H100.", "relaxations with a learned potential, and not DFT, 2 runs (116 to 125 atoms): 4 to 29 s each on one shared H100.", "rev-vdW-DF2 relaxation of a slab in our DFT code, 9 runs (116 to 125 atoms): 217 to 1,052 s each on 16 vCPUs (AMD EPYC, Intel Xeon).", "rev-vdW-DF2 single point on a slab in our DFT code, with a search for lower electronic states, 6 runs (116 to 125 atoms): 38 to 827 s each on 16 vCPUs (AMD EPYC, Intel Xeon).", "a search for a fragment's poses with the learned potential PET-MAD (125 atoms): 1,322 s on 16 vCPUs (AMD EPYC).", "r²SCAN+rVV10 single point on a slab in our DFT code, with a search for lower electronic states, 3 runs (116 to 125 atoms): 282 to 548 s each on 16 vCPUs (AMD EPYC, Intel Xeon).", "optB88-vdW single point on a slab in our DFT code, with a search for lower electronic states, 3 runs (116 to 125 atoms): 54 to 67 s each on 16 vCPUs (AMD EPYC).", "RPBE single point on a slab in our DFT code, with a search for lower electronic states, 3 runs (116 to 125 atoms): 41 to 73 s each on 16 vCPUs (AMD EPYC).", "rev-vdW-DF2 force constants of an adsorbate by finite differences in our DFT code, 2 runs (125 atoms): 753 to 1,199 s each on 16 vCPUs (AMD EPYC)."]}